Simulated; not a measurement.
{"formula": "Pd2ZrGa", "space_group": "Fm-3m", "property": "surface energy and work function", "of": {"face": "(1 1 1)", "termination": "half a plane of Ga, with Pd at 0.93 Å beneath it as cut"}, "method": {"name": "r²SCAN on a slab", "program": "dft", "known_error": "In our r²SCAN tests, work functions were 0.2 eV too low on average and up to 0.7 (37 faces of 16 crystals), and five elements' mean surface energies within 21% of measurement; compounds' are untested."}, "notes": ["The surface stress is rough: in our test on one face of a metal, it went from 0.8 to 1.9 N/m with the mesh and the thickness.", "The cut leaves half of one plane on each side, and a face that ends in a whole plane can have very different values.", "The cut breaks 22.5 Pd–Ga (2.78 Å), 16.9 Pd–Pd (3.21 Å), 16.9 Zr–Ga (3.21 Å) and 11.2 Pd–Zr (2.78 Å) bonds per nm², for the two new faces together.", "The slab is bare and stoichiometric. A learned potential (PET-OMat) chose its cut and starting positions, from which r²SCAN relaxed it, with its middle held. A reconstruction may have been missed, and no other thickness was tried."], "values": {"surface_energy_J_per_m2": 1.55, "work_function_eV": 4.74, "tensile_surface_stress_averaged_over_directions_N_per_m": 0.6, "outer_atoms_move_out_from_slab_middle_A": {"Ga": -0.33}}, "structure": {"cell": {"a": 6.411}, "sites": [["Pd", "8c", 0.25, 0.25, 0.25], ["Zr", "4a", 0, 0, 0], ["Ga", "4b", 0.5, 0.5, 0.5]], "relaxed_in": "r²SCAN", "starting_structure": "a calculated one from the Materials Cloud three-dimensional crystals database, as copied in the data set Massive Atomic Diversity", "slab": {"atoms": 32, "thickness_A": 14.8, "surface_cell": {"a": 4.53, "b": 7.85, "gamma": 90.0}}}, "ground_state": {"method": "r²SCAN", "program": "dft", "energy_above_hull_meV_per_atom": 52, "magnetic_order": "none"}, "notes_on_the_results": {"notes": ["Another cut of this face gives 1.67 J/m², as the mean of its two sides.", "The remaining notes are on the crystal's structure and ground state.", "Another structure of this formula, one from Alexandria in space group P6_3/mmc, lies 37 meV per atom below the crystal."]}, "run_times": {"this_property": ["The learned potential PET-OMat, first guess at the structure, which DFT may not use (4 atoms): 6 s on 4 vCPUs (Intel Xeon).", "The learned potential PET-OMat, screening and relaxations of candidate slabs, 3 runs (at most 112 atoms): from 30 s (1 face) to 86 s (8 faces) on 16 vCPUs, summing to 2.6 min.", "r²SCAN relaxation in a fixed cell, 6 runs (cell with vacuum): from 15 s (20 atoms, 64 k-points, 4 steps) to 2.1 min (40 atoms, 32 k-points, 6 steps) on 16 vCPUs (AMD EPYC), summing to 5.8 min.", "r²SCAN single point, 5 runs (cell with vacuum): from 21 s (20 atoms, 144 k-points) to 1.9 min (40 atoms, 72 k-points) on 16 vCPUs (AMD EPYC), summing to 5.2 min.", "r²SCAN single point, 6 runs: from 32 s (4 atoms, 3,024 k-points) to 1.9 min (8 atoms, 1,512 k-points) on 4 vCPUs (AMD EPYC), summing to 6.4 min.", "Together these used 4.0 vCPU-hours.", "These runs were for 6 cuts of its faces together."]}}